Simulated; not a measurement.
{"formula": "Zr3NiAl3Si2", "space_group": "P-62m", "property": "Bader charges", "method": {"name": "r²SCAN, with Bader's analysis of the density", "program": "our DFT code", "known_error": "In our tests on over 100 crystals, our DFT code's and VASP's mean charges of an element differed by 0.01 e in the median, and by about 0.3 e at most, in perchlorates, where our DFT code's match a calculation with all the electrons."}, "notes": ["A Bader charge is not an oxidation state: in a salt it's usually smaller, and in an alloy it also counts how the atoms share the space.", "Our own script averages the atoms' charges, and gives any maximum of the density on a bond between two like atoms of a non-metal or metalloid to those atoms.", "Electrons between the atoms, as in an electride, count as an atom's unless the density has a maximum there."], "structure": {"cell": {"a": 6.68, "c": 3.82}, "sites": [["Zr", "3f", 0.397, 0, 0], ["Ni", "1a", 0, 0, 0], ["Al", "3g", 0.7605, 0, 0.5], ["Si", "2d", "1/3", "2/3", 0.5]], "relaxed_in": "r²SCAN", "starting_structure": "a calculated one from the Alexandria database"}, "values": {"mean_charges_e": {"Zr": 1.37, "Ni": -3.02, "Al": 1.25, "Si": -2.42}, "mean_basin_volumes_Å3": {"Zr": 14.8, "Ni": 23.6, "Al": 9.6, "Si": 25.5}}, "ground_state": {"method": "r²SCAN", "program": "our DFT code", "energy_above_hull_meV_per_atom": 44, "magnetic_order": "none"}, "run_times": {"this_property": ["Our DFT code, r²SCAN single point with Bader charges (9 atoms, 832 k-points): 37 s on 4 vCPUs (AMD EPYC)."]}}